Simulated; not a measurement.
{"property": "core-level binding energies and their shifts (XPS)", "surface": "amorphous Al₂O₃ with 7.2 OH per nm²", "species": "Zr(NMe2)4 (tetrakis(dimethylamido)zirconium), adsorbed whole. 1 of its N is bonded to 1 Al of the surface; its Zr is bonded to 1 O of the surface. It accepts 2 hydrogen bonds.", "structure_from": "r²SCAN+rVV10 in our DFT code relaxed it, after a search with a learned potential. It's the lowest structure found in which the adsorbate stays whole, but the search also met a lower product of a reaction. In that functional it lies at -2.12 eV from the clean slab and the free adsorbate.", "series": ["Core levels after adsorption of compounds of Zr on amorphous Al₂O₃ with 7.2 OH per nm², changing the ligands", "Core levels after adsorption of Zr(NMe2)4 on hydroxylated amorphous oxides, changing the oxide"], "slab": "The slab was cut from a glass that the learned potential PET-MAD-S 1.6 quenched from the melt, and that r²SCAN+rVV10 relaxed to zero stress. Its lower part is held, and carries three split water molecules. That potential placed the water, and annealed the slab, and r²SCAN+rVV10 then chose among several forms. The cell holds 2 copies of that patch, and the counts and areas in its description are for one. Here its cell has 72 Al, 122 O, 52 H, Zr, 8 C and 4 N in all, on 2.22 nm², which makes 0.45 of the added species per nm². This is one patch of 1.1 nm² of one glass, whose sites differ from each other and from other patches'. The clean face is metastable, as a rearranged form of a slab of 111 atoms lies about 1.0 eV lower in r²SCAN+rVV10.", "definition": "A binding energy is the energy that takes one electron out of that atom's core shell, with the other electrons relaxed and the nuclei held, as in the main line of an X-ray photoelectron spectrum (XPS). It counts from the clean face's vacuum level, with the substrate's own lines held where they are on the clean face, as spectra are aligned in practice. A measured spectrum counts from the sample's Fermi level, and so lies several eV lower, so it's the distances between the lines here, the substrate's included, that compare with one. A shift is this line less the other, so that a positive one is a higher binding energy. Its initial-state part is the change in the depth of the shell's Kohn–Sham level without a hole, and its final-state part is the rest, which is negative where the hole is better screened. Satellites, multiplets and vibrations are left out.", "method": "Plane-wave PAW DFT in VASP 6.6.1, in r²SCAN, HSE06 and PBEsol, all on that one structure, with a cutoff of 450 eV, real-space projectors, Gaussian smearing of 0.05 eV, the Γ point, and the Coulomb kernel cut off across the vacuum. The PAW files are Al_GW, O, H, Zr_sv, C and N_GW. Each energy is the difference of two self-consistent total energies, with and without the hole (ΔSCF). The hole is spherical and has no spin, and the rest of the core is frozen. The runs have no spin. The electron leaves the slab. Our own classical correction turns the thin slab, with a hole in every cell, into a thick solid with one hole. It treats the hole as a charge in a layered dielectric (after Komsa and Pasquarello, Phys. Rev. Lett. 110, 095505, 2013), whose permittivity is the slab's own answer to a field in r²SCAN. With a hole the bands' fillings are held, with few or no empty bands, so VASP's warnings of too few bands and of their order are expected. The energy is minimised until a step gains under 3 meV, or for at most 16 steps (twice, if those still gain over 30), in PBEsol from the ground state's orbitals, and then in each other functional from the last one's. That aims at the state which grows out of the ground state, though where the hole pulls an empty level down, electrons can drift into it. Charges are Bader's, from critic2, and count the hole's own. They're only a rough guide to a shift, since a hole makes its atom's basin swell, and the border between two atoms of one element moves easily. So a species' gain of Bader electrons overstates what the hole draws from the slab, most of all where its atom is bonded to the surface. A bond here is a distance within about 0.4 Å of the sum of two covalent radii.", "scale": "The calculation gives only differences, so each functional is made to match one measured line of each element, which no shift depends on: Zr 3d5/2 at 178.8 eV from the Fermi level in zirconium (as given by the X-Ray Data Booklet), with HSE06 made to match r²SCAN on ZrCl4 gas instead; N 1s at 405.52 eV in NH3 gas (as given by Jana and Herbert, 2023); C 1s at 290.84 eV in CH4 gas (as given by Wang and Chong, 2025); O 1s at 539.9 eV in H2O gas (as given by Ozaki et al., 2016); Al 2p3/2 at 72.7 eV from the Fermi level in aluminium (as given by Preobrajenski et al., 2021), with HSE06 made to match r²SCAN on AlCl3 gas instead. ", "known_errors": "Our lab check was on OH, water and small molecules on oxides, half of them on TiO₂. r²SCAN missed 14 measured shifts between two lines of one element in one sample by 0.30 eV on average, or 11% of their mean size (HSE06 by 0.31 eV and PBEsol by 0.29 eV), and by 1.1 at most, and had the right sign in 14 of the 14 of 0.2 eV or more. It missed 4 distances between lines of unlike elements by 0.34 eV on average, or 0.16% (HSE06 by 0.26 eV and PBEsol by 0.53 eV), and by 0.5 at most. That met our own marks. It had no case like this one, with such a species on this sort of substrate, so these values' errors may be larger. A transition metal's own line in a compound is less sure: r²SCAN missed 6 measured shifts of Ti, Cr, Fe and Co between gases by 0.45 eV on average, or 18% (HSE06 by 0.30 eV). The scale of Zr and Al is set in a metallic crystal, and carries over to other materials less well. On such scales r²SCAN's binding energies of gases were off from measurements by -0.1 to +0.1 eV for Sn, -1.2 to -0.3 eV for Ti, -1.1 to -0.3 eV for Cr, +0.3 to +0.4 eV for Fe and +0.2 to +0.9 eV for Co (at most 0.3%), and no other element was tested. A distance between such a line and another element's has that error too, and shifts between like compounds should be surer. On the molecules by which we chose the PAW files, r²SCAN's shifts differed on average from those of all-electron PySCF, whose whole core relaxes, by 0.05 eV for Zr (2%; 4 molecules; 0.05 eV in the final-state part alone), 0.04 eV for N (1%; 8 molecules; 0.02 eV in the final-state part alone), 0.05 eV for C (1%; 10 molecules; 0.03 eV in the final-state part alone), 0.03 eV for O (2%; 8 molecules; 0.05 eV in the final-state part alone) and 0.15 eV for Al (6%; 6 molecules; 0.09 eV in the final-state part alone). In tests on a few insulators and semiconductors, a line moved by 0.03 eV on average and 0.16 at most with the holes twice as far apart, at the same coverage (21 holes, in PBEsol); by 0.03 eV on average and 0.10 at most with a thicker slab (9 holes, in PBEsol); by 0.01 eV on average and 0.08 at most with a finer k-mesh (15 holes, in PBEsol); by 0.03 eV on average and 0.13 at most with a cutoff of 600 eV and exact projectors (9 holes, in r²SCAN). Between our thin slabs of one compound, the distance of the substrate's own lines from each other varies by up to about 0.4 eV (0.7 in SrTiO₃). No shift of a surface species from a free molecule was checked against measurements, and such a one also has the error of the face's vacuum level. The lines are for this coverage, and include the field of the species in the other cells. In three PBEsol tests outside metals, a quarter of the coverage moved a line by 0.14 to 0.37 eV, or 14 to 27% of the species' change to the vacuum level. A line also depends on its structure: bonds 0.02 Å shorter moved one molecule's Hf 4f by 0.22 eV.", "substrate": {"about": "Its own lines are of a hole on one atom near the clean slab's middle, which is only 5 Å under its outermost atoms, moved by their initial-state shifts to the mean of that element's atoms there.", "binding_energy_eV": {"Al 2p3/2": {"r²SCAN": 79.2, "HSE06": 79.16, "PBEsol": 78.93}, "O 1s": {"r²SCAN": 536.03, "HSE06": 535.99, "PBEsol": 536.04}}, "standard_deviation_of_those_atoms'_levels_in_r²SCAN_eV": {"Al": 0.38, "O": 0.44}, "electronic_permittivity_in_the_slab's_middle_in_r²SCAN": 2.8, "change_of_the_vacuum_level_from_the_clean_face's_in_r²SCAN_eV": -0.36}, "lines": [{"line": "Zr 3d5/2", "atom": "Zr1", "which_is": "Zr in Zr(NMe2)4, bonded to 4 N, and to O of the surface", "atoms_like_it_with_itself": 1, "bond_lengths_ang": {"N": [2.04, 2.06, 2.08, 2.32], "surface O": [2.55]}, "height_over_the_clean_face's_outermost_heavy_atom_ang": 1.2, "binding_energy_eV": {"r²SCAN": 185.85, "HSE06": 185.87, "PBEsol": 185.52}, "shifts": [{"from": "free Zr(NMe2)4's Zr bonded to 4 N", "eV": {"r²SCAN": 0.63, "HSE06": 0.65, "PBEsol": 0.58}, "initial-state_part_in_r²SCAN_eV": 1.3, "final-state_part_in_r²SCAN_eV": -0.67}], "in_r²SCAN": {"bader_charge_without_and_with_the_hole_e": [2.37, 2.28], "species'_gain_of_bader_electrons_with_the_hole": 0.12, "correction_for_the_hole's_images_already_included_eV": 1.97}}, {"line": "N 1s", "atom": "N2", "which_is": "N in Zr(NMe2)4, bonded to 2 C and Zr, and to Al of the surface", "atoms_like_it_with_itself": 1, "bond_lengths_ang": {"C": [1.47, 1.47], "Zr": [2.32], "surface Al": [1.95]}, "height_over_the_clean_face's_outermost_heavy_atom_ang": 0.1, "binding_energy_eV": {"r²SCAN": 403.3, "HSE06": 403.42, "PBEsol": 403.42}, "shifts": [{"from": "free Zr(NMe2)4's N bonded to 2 C and Zr", "eV": {"r²SCAN": 0.45, "HSE06": 0.54, "PBEsol": 0.41}, "initial-state_part_in_r²SCAN_eV": 0.96, "final-state_part_in_r²SCAN_eV": -0.51}], "in_r²SCAN": {"bader_charge_without_and_with_the_hole_e": [-1.41, -1.27], "species'_gain_of_bader_electrons_with_the_hole": 0.13, "correction_for_the_hole's_images_already_included_eV": 1.86}}, {"line": "C 1s", "atom": "C3", "which_is": "C in Zr(NMe2)4, bonded to 3 H and N", "atoms_like_it_with_itself": 8, "bond_lengths_ang": {"H": [1.09, 1.09, 1.1], "N": [1.47]}, "height_over_the_clean_face's_outermost_heavy_atom_ang": 0.5, "binding_energy_eV": {"r²SCAN": 290.48, "HSE06": 290.52, "PBEsol": 290.41}, "shifts": [{"from": "free Zr(NMe2)4's C bonded to 3 H and N (the mean of 8 such atoms, at 290.89 eV in r²SCAN, which lie from 290.81 to 290.98)", "eV": {"r²SCAN": -0.41, "HSE06": -0.4, "PBEsol": -0.45}, "initial-state_part_in_r²SCAN_eV": 0.38, "final-state_part_in_r²SCAN_eV": -0.79}], "in_r²SCAN": {"bader_charge_without_and_with_the_hole_e": [0.31, -0.79], "species'_gain_of_bader_electrons_with_the_hole": 0.1, "range_of_the_like_atoms'_initial-state_shifts_from_this_one_eV": [-0.21, 0.34], "correction_for_the_hole's_images_already_included_eV": 1.87}}, {"line": "N 1s", "atom": "N4", "which_is": "N in Zr(NMe2)4, bonded to 2 C and Zr", "atoms_like_it_with_itself": 3, "bond_lengths_ang": {"C": [1.45, 1.45], "Zr": [2.04]}, "height_over_the_clean_face's_outermost_heavy_atom_ang": 2.9, "binding_energy_eV": {"r²SCAN": 402.9, "HSE06": 402.94, "PBEsol": 403.09}, "shifts": [{"from": "free Zr(NMe2)4's N bonded to 2 C and Zr", "eV": {"r²SCAN": 0.06, "HSE06": 0.06, "PBEsol": 0.07}, "initial-state_part_in_r²SCAN_eV": 0.71, "final-state_part_in_r²SCAN_eV": -0.65}], "in_r²SCAN": {"bader_charge_without_and_with_the_hole_e": [-1.28, -1.2], "species'_gain_of_bader_electrons_with_the_hole": 0.1, "range_of_the_like_atoms'_initial-state_shifts_from_this_one_eV": [-0.13, 0.22], "correction_for_the_hole's_images_already_included_eV": 2.02}}, {"line": "O 1s", "atom": "O5", "which_is": "surface O bonded to H and 2 Al, and to Zr of the species", "atoms_like_it_with_itself": 1, "bond_lengths_ang": {"H": [1.0], "Al": [1.91, 1.97], "species Zr": [2.55]}, "hydrogen_bonds": ["donated to O, 1.69 Å from the H"], "height_over_the_clean_face's_outermost_heavy_atom_ang": -1.2, "binding_energy_eV": {"r²SCAN": 537.22, "HSE06": 537.21, "PBEsol": 537.15}, "shifts": [{"from": "the substrate's own line", "eV": {"r²SCAN": 1.19, "HSE06": 1.22, "PBEsol": 1.11}, "initial-state_part_in_r²SCAN_eV": 1.03, "final-state_part_in_r²SCAN_eV": 0.16}], "in_r²SCAN": {"bader_charge_without_and_with_the_hole_e": [-1.52, -0.91], "correction_for_the_hole's_images_already_included_eV": 1.78}}, {"line": "Al 2p3/2", "atom": "Al6", "which_is": "surface Al bonded to 4 O, and to N of the species", "atoms_like_it_with_itself": 1, "bond_lengths_ang": {"O": [1.83, 1.88, 1.96, 1.97], "species N": [1.95]}, "height_over_the_clean_face's_outermost_heavy_atom_ang": -1.8, "binding_energy_eV": {"r²SCAN": 79.4, "HSE06": 79.37, "PBEsol": 79.1}, "shifts": [{"from": "the substrate's own line", "eV": {"r²SCAN": 0.2, "HSE06": 0.22, "PBEsol": 0.17}, "initial-state_part_in_r²SCAN_eV": 0.29, "final-state_part_in_r²SCAN_eV": -0.09}], "in_r²SCAN": {"bader_charge_without_and_with_the_hole_e": [2.5, 2.9], "correction_for_the_hole's_images_already_included_eV": 1.74}}], "agreement_of_the_functionals": {"shifts_whose_sign_they_agree_on": 5, "shifts_whose_sign_they_disagree_on": 0, "other_shifts_within_0.1_eV_of_zero_in_one_or_more": 1, "their_mean_span": "0.07 eV, or 14% of the shifts' mean size"}, "clean_face's_top_atoms'_binding_energies_in_r²SCAN_eV": ["O bonded to H and 2 Al, 1.3 Å deep: 537.32", "O bonded to H and 2 Al, 2.4 Å deep: 537.54", "Al bonded to 5 O, 1.4 Å deep: 79.40", "Al bonded to 5 O, 3.2 Å deep: 79.84", "O bonded to H and Al, 0.0 Å deep: 536.31", "O bonded to H and Al, 0.5 Å deep: 537.19", "O bonded to H and 3 Al, 2.9 Å deep: 537.35", "Al bonded to 6 O, 2.8 Å deep: 79.67", "O bonded to 3 Al, 2.8 Å deep: 535.97", "O bonded to 3 Al, 2.8 Å deep: 536.76", "Al bonded to 4 O, 3.0 Å deep: 79.31", "O bonded to 2 Al, 2.5 Å deep: 535.84"], "structure": {"about": "In Å, with z along the outward normal. The atoms with lines are numbered, and the rest of the species and the slab's nearest atoms follow.", "cell_ang": [[14.947, 0.0, 0.0], [-0.473, 14.837, 0.0], [0.0, 0.0, 27.0]], "atoms": ["Zr1 0.00 0.00 0.00", "N2 1.10 1.74 -1.08", "C3 0.83 3.11 -0.65", "N4 -0.21 1.12 1.69", "O5 0.61 -0.52 -2.42", "Al6 0.76 1.37 -2.96", "C -2.39 -1.74 -0.93", "N -1.95 -0.71 0.01", "C -2.92 -0.61 1.09", "H -2.59 -2.69 -0.40", "H -3.32 -1.46 -1.43", "H -1.63 -1.92 -1.69", "H -3.91 -0.33 0.72", "H -2.61 0.13 1.83", "H -3.02 -1.58 1.60", "C 2.40 -1.52 1.39", "N 1.10 -1.57 0.75", "C 0.52 -2.90 0.89", "H 3.10 -2.26 0.97", "H 2.86 -0.54 1.30", "H 2.32 -1.76 2.46", "H -0.46 -2.95 0.41", "H 0.40 -3.17 1.94", "H 1.16 -3.67 0.42", "C 2.46 1.40 -0.64", "H -0.22 3.35 -0.82", "H 1.44 3.83 -1.21", "H 1.03 3.23 0.42", "H 2.55 1.51 0.45", "H 2.74 0.38 -0.93", "H 3.22 2.05 -1.09", "C -1.16 2.22 1.68", "C 0.41 0.99 2.99", "H -1.69 2.28 0.72", "H -1.92 2.08 2.45", "H -0.68 3.19 1.87", "H 1.11 0.15 3.01", "H 0.96 1.90 3.27", "H -0.34 0.82 3.77", "H 1.47 -0.97 -2.19", "O -1.06 1.59 -3.02", "O 1.16 3.10 -3.58", "Al 0.07 -1.32 -4.06", "O 2.58 1.03 -3.60", "H 2.54 -2.40 -0.96", "H -2.87 0.90 -0.84", "H -1.36 4.61 -2.02", "H -1.68 -4.39 -1.21", "O 0.26 0.36 -4.94", "H 0.24 -3.20 -2.50", "O 2.79 -1.95 -1.77", "O -1.67 -0.93 -3.96", "O -0.17 -3.05 -3.36", "O -4.38 -1.22 -3.68", "O -3.27 1.72 -1.16", "O -2.21 4.19 -2.16", "Al 2.79 2.69 -4.15", "H 5.70 3.12 -1.16", "O 2.01 -1.66 -4.51", "Al -2.97 -2.07 -4.18", "H -3.70 0.16 -3.81", "Al -1.54 0.82 -4.66", "O 6.03 2.47 -1.78"]}, "run_times": ["the ground state of a slab in VASP, in PBEsol and then r²SCAN and then HSE06, with its answer to a field (259 atoms): 4,106 s on 16 vCPUs (Intel Xeon).", "a core hole of a slab in VASP, in PBEsol and then r²SCAN and then HSE06, 6 runs (259 atoms): 3,189 to 4,104 s each on 16 vCPUs (AMD EPYC, Intel Xeon)."]}